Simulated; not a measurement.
{"formula": "Ni7Au", "space_group": "Fm-3m", "property": "relaxed structure and formation energy", "method": {"name": "r²SCAN", "program": "our DFT code", "known_error": "On magnetic metals in our tests, it missed measured formation enthalpies by 0.08 eV per atom and volumes by 2% on average. Its competing phases and elements may have used any of our builds. Put on one zero, their energies agreed within 0.13 meV per atom in nine of ten, but about one magnetic run in fifty ended in another state."}, "notes": ["A learned potential took the relaxation's first steps, and DFT finished it. No distortion of lower symmetry was looked for, except any that an order of spins or orbitals brings, so the crystal may be unstable against one.", "The values with spin–orbit coupling rest on a further run, with no atom moved and the spins started along c. All the others leave it out. In our tests on six compounds, our DFT code and VASP differed by 0.01 eV per atom on average in the coupling's effect on the formation energy.", "The hull is built from a list of measured and predicted phases of these elements, in the same method. Most of those were relaxed by a learned potential and then loosely by DFT, which in a few left the potential's cell as it was.", "In our tests the cohesive energies of 22 transition metals missed by 0.4 eV per atom on average, and a compound carries its elements' errors in proportion.", "The states at the Fermi level are averaged over about 0.1 eV.", "A label such as Ni1 counts that element's sites, in the structure's order.", "The formation energy is relative to ferromagnetic fcc Ni and fcc Au.", "Our list of phases has no other structure of this formula, so none was compared.", "r²SCAN can give a metal moments that are too large, or that the real one lacks, and can choose the wrong order."], "values": {"formation_energy_eV_per_atom": 0.099, "energy_above_hull_meV_per_atom": 99, "cohesive_energy_eV_per_atom": 4.4, "band_gap_eV": 0.0, "states_at_fermi_level_per_eV_per_atom": 1.17, "unenhanced_sommerfeld_coefficient_mJ_per_K2_per_mol_of_atoms": 2.76, "density_g_per_cm3": 11.0, "volume_Å3_per_atom": 11.47, "magnetic_order": "ferromagnetic", "kind_of_order_is_decided_in_this_method": true, "net_moment_μB_per_formula_unit": 5.07, "formation_energy_with_spin_orbit_eV_per_atom": 0.085, "band_gap_with_spin_orbit_eV": 0.0, "states_at_fermi_level_with_spin_orbit_per_eV_per_atom": 1.21, "dimensions_of_bonding": 3, "is_polar": false, "nearest_neighbours_Å": {"Ni–Au": 2.53, "Ni–Ni": 2.53}, "neighbours": {"Ni1": "12 Ni at 2.53 Å [cuboctahedron]", "Ni2": "10 Ni at 2.53 Å and 2 Au at 2.53 Å [cuboctahedron]", "Au": "12 Ni at 2.53 Å [cuboctahedron]"}, "lowest_mixture_of_other_formulas": [{"formula": "Ni", "share_of_atoms": 0.875}, {"formula": "Au", "share_of_atoms": 0.125}], "energy_above_that_mixture_meV_per_atom": 99}, "structure": {"cell": {"a": 7.161}, "sites": [["Ni", "4a", 0, 0, 0], ["Ni", "24d", 0, 0.25, 0.25], ["Au", "4b", 0.5, 0.5, 0.5]], "relaxed_in": "r²SCAN", "before_relaxation": {"source": "a calculated one from the Alexandria database", "space_group": "Fm-3m", "cell": {"a": 7.247}, "sites": [["Ni", "4a", 0, 0, 0], ["Ni", "24d", 0, 0.25, 0.25], ["Au", "4b", 0.5, 0.5, 0.5]]}}, "run_times": {"relaxation_and_ground_state": ["The learned potential PET-OMat, first guess at the structure, which DFT may not use (8 atoms): 11 s on 4 vCPUs (AMD EPYC).", "Our DFT code, r²SCAN single point, 11 runs: from 6 s (8 atoms, 7×7×7 k-mesh, light settings) to 1.9 min (16 atoms, 216 k-points, spin-polarised, light settings) on 4 vCPUs (Intel Xeon), summing to 5.1 min.", "Our DFT code, r²SCAN single point, 3 runs (16 atoms, spin-polarised): from 31 s (256 k-points, light settings) to 61 s (216 k-points, light settings) on 16 vCPUs (Intel Xeon), summing to 2.5 min.", "Our DFT code, r²SCAN relaxation (8 atoms, 432 k-points, spin-polarised, 5 steps): 27 s on 4 vCPUs (Intel Xeon).", "Our DFT code, r²SCAN relaxation (16 atoms, 242 k-points, spin-polarised, 5 steps): 59 s on 16 vCPUs (Intel Xeon).", "Our DFT code, r²SCAN single point, with its SCF unconverged (16 atoms, 216 k-points, spin-polarised, light settings): 8.0 min on 4 vCPUs (Intel Xeon).", "Our DFT code, r²SCAN single point (16 atoms, 216 k-points, spin-polarised, light settings): 3.6 min on 16 vCPUs (Intel Xeon).", "Our DFT code, r²SCAN single point (16 atoms, 216 k-points, spin-polarised, light settings): 2.1 min on 4 vCPUs (Intel Xeon).", "Our DFT code, r²SCAN single point with band energies (8 atoms, 1,024 k-points, bands at 96 k-points, spin-polarised): 49 s on 4 vCPUs (Intel Xeon).", "Our DFT code, r²SCAN single point with density of states (8 atoms, 6×6×6 k-mesh, 12×12×12 k-mesh for the density of states, spin-polarised): 28 s on 4 vCPUs (Intel Xeon).", "Our DFT code, r²SCAN+SOC single point with density of states (8 atoms, 6×6×6 k-mesh, 12×12×12 k-mesh for the density of states): 33 s on 16 vCPUs (Intel Xeon).", "Together these used 3.2 vCPU-hours."]}}